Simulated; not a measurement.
{"material": "amorphous N₅₀Ta₃₆Si₁₄", "nominal_atomic_percent": {"N": 50.0, "Si": 14.0, "Ta": 36.0}, "how_its_cells_were_made": "The learned potential PET-MAD-S 1.6 cooled 6 melts of about 100 atoms (starting temperature 3600 to 3900 K) at 79 to 86 K/ps, with its pressure corrected to DFT's, to 45% of their starting temperature, and then to 300 K in a few ps. VASP, in r²SCAN at one k-point, without spin, then relaxed each glass's atoms and volume at 0 K. Springs keep nitrogen atoms from pairing while a cell is hot, so a real melt might lose that nitrogen as gas. So fast a quench leaves more disorder than a real glass has, and the composition may really crystallise or unmix. A quench can leave far fewer Si–N bonds than a sputtered film has.", "cell": "Number 1 of 6. One cell's values scatter about the glass's.", "atoms_in_the_cell": {"N": 50, "Si": 14, "Ta": 36}, "structure": {"method": "A learned potential's quench, relaxed in r²SCAN by VASP.", "cubic_cell_side_angstrom": 10.863, "positions_angstrom": {"N": [[7.55, 2.38, 0.5], [10.63, 4.24, 4.01], [7.74, 5.24, 10.84], [9.02, 7.29, 2.87], [2.06, 10.64, 8.39], [9.18, 0.02, 0.82], [0.89, 2.26, 2.56], [7.1, 10.61, 9.94], [5.4, 10.33, 4.38], [3.04, 9.42, 6.02], [5.39, 4.58, 9.09], [10.38, 9.75, 5.5], [2.95, 7.02, 1.51], [4.19, 0.12, 10.45], [9.9, 7.35, 9.25], [8.05, 8.22, 0.55], [6.76, 8.12, 6.05], [2.6, 2.52, 9.77], [3.29, 6.46, 4.25], [6.54, 2.18, 3.38], [0.87, 4.98, 8.51], [6.06, 8.27, 2.49], [5.07, 10.63, 7.86], [2.65, 9.13, 3.44], [6.65, 10.76, 1.64], [5.72, 7.18, 9.94], [1.24, 0.39, 0.4], [9.64, 1.54, 3.76], [7.84, 5.58, 4.58], [2.83, 3.85, 3.75], [4.94, 5.38, 0.89], [5.6, 2.1, 9.12], [10.59, 2.71, 10.51], [8.1, 10.04, 3.73], [0.25, 8.62, 0.66], [10.62, 5.36, 0.52], [2.48, 4.15, 0.99], [3.18, 0.95, 2.65], [1.78, 4.77, 6.1], [4.88, 3.05, 5.4], [0.35, 7.41, 4.22], [0.19, 10.19, 2.69], [1.39, 0.92, 4.82], [5.18, 4.68, 3.35], [4.57, 2.46, 1.15], [7.96, 5.29, 8.25], [1.28, 7.5, 7.09], [9.69, 6.14, 6.4], [5.5, 5.49, 6.49], [4.57, 8.12, 7.73]], "Si": [[7.63, 8.84, 7.46], [2.01, 5.93, 7.46], [10.8, 10.31, 0.96], [10.4, 2.16, 7.13], [8.02, 2.79, 6.7], [3.41, 9.44, 10.55], [7.49, 7.39, 2.07], [0.39, 0.86, 3.44], [9.62, 10.64, 8.12], [10.17, 3.03, 2.85], [6.48, 9.82, 3.13], [3.56, 1.97, 6.06], [6.67, 5.34, 1.32], [7.76, 9.92, 0.51]], "Ta": [[6.13, 1.34, 5.19], [7.68, 6.93, 9.36], [9.19, 3.83, 0.61], [2.42, 1.91, 1.1], [9.01, 1.36, 10.04], [3.82, 4.91, 5.43], [5.61, 9.19, 9.28], [5.78, 1.22, 0.07], [8.86, 0.47, 5.57], [0.86, 0.01, 6.64], [5.26, 9.44, 6.29], [7.24, 3.59, 9.47], [5.39, 3.31, 7.39], [4.41, 2.52, 3.28], [3.34, 10.85, 4.32], [3.71, 1.12, 8.54], [3.46, 5.3, 2.43], [9.89, 7.16, 0.33], [2.08, 8.68, 1.64], [9.84, 9.04, 3.79], [9.79, 4.64, 7.75], [1.97, 3.26, 7.68], [2.65, 8.76, 7.93], [4.22, 3.84, 10.55], [1.07, 4.17, 10.39], [10.09, 7.97, 7.46], [7.01, 0.71, 7.94], [4.56, 6.16, 8.17], [4.91, 7.55, 0.87], [7.38, 6.24, 6.43], [2.15, 7.85, 4.87], [7.0, 4.17, 3.55], [9.82, 5.97, 4.36], [8.08, 1.44, 2.29], [0.82, 1.25, 9.34], [1.4, 3.19, 4.79]]}}, "density": {"method": "The volume that VASP's r²SCAN gave after the learned potential's quench.", "known_error": "Against 31 measured amorphous metals it was 3% high on average, and its root-mean-square error in a change was 9%.", "g_per_cm3": 9.85}, "resistivity": {"method": "Calculated by the Kubo–Greenwood formula, in r²SCAN without spin, by our plane-wave PAW DFT code, at 500 eV on a shifted 3×3×3 mesh. The formula's delta function is broadened to a half-width of 0.1 eV at 1/e of its height. The conductivity is averaged over the axes. The structure is VASP's relaxed one, with no thermal motion, so the temperature enters only by the Fermi function. Spin–orbit coupling, localisation beyond the cell, and a real sample's impurities, voids and surfaces are left out.", "known_error": "Our check covered only alloys that are at least half metal, which this isn't. One paper's six films of Ta, W or Mo, with over half Si and N, came out at 0.4 to 1.1 of their measured values.", "cautions": ["Some of these results are doubtful; see the notes after them."], "at_300_k_microohm_cm": 771.0, "at_other_broadenings_microohm_cm": {"0.05 eV": 1200.0, "0.2 eV": 712.0, "0.4 eV": 615.0}, "notes_on_the_results": {"cautions": ["In this cell, the program found no broadening at which the conductivity is level at 300 K.", "Halving or doubling the broadening changes it by over a fifth, so it isn't converged."]}}, "density_of_states": {"method": "Our sums over the same levels, in r²SCAN without spin, by our plane-wave PAW DFT code, each broadened by exp(−x²/s²) with s = 0.15 eV, and counting both spins.", "known_error": "It wasn't checked against measurements. A measured Sommerfeld coefficient is larger than the bare one, by the electrons' coupling to vibrations and spins.", "at_the_fermi_level_per_ev_and_atom": 0.2}, "run_times": ["r²SCAN ground state and Kubo–Greenwood sums in our DFT code (100 atoms): 133 s on 16 vCPUs (AMD EPYC)."]}